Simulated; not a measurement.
{"formula": "Ba3Zr2S7", "space_group": "P4_2/mnm", "property": "relaxed structure and ground state", "method": {"name": "MS2", "program": "VASP 6.6.1", "in_general": "The crystal is relaxed with density functional theory in VASP, a plane-wave PAW code, using MS2, a meta-GGA functional, with spin. DFT starts from a learned potential's guess (PET-MAD or PET-OMat) where that lies near the starting structure, and from the starting structure too where the guess goes far. A few collinear magnetic orders are tried wherever a moment survives, and the relaxation keeps the starting symmetry unless such an order lowers it. All this is at 0 K, for perfectly ordered crystals, without zero-point energy, spin–orbit coupling, a Hubbard U or long-range dispersion forces. VASP gives the energies, forces and stresses, and our own optimiser moves the atoms and the cell, with the stress corrected for the finite cutoff. In our tests, runs on one structure settled in states up to 0.17 eV per atom apart, and volumes were up to 8% too small."}, "structure": {"cell": {"a": 7.121, "c": 25.337}, "sites": [["Ba", "4f", 0.2452, 0.2452, 0], ["Ba", "8j", 0.265, 0.265, 0.181], ["Zr", "8j", 0.2508, 0.2508, 0.4], ["S", "4e", 0, 0, 0.1127], ["S", "4e", 0, 0, 0.4182], ["S", "4g", 0.2058, 0.7942, 0], ["S", "8h", 0, 0.5, 0.0958], ["S", "8j", 0.2142, 0.2142, 0.3019]], "relaxed_in": "MS2", "starting_structure": "a measured one from the Crystallography Open Database", "before_relaxation": {"space_group": "P4_2/mnm", "cell": {"a": 7.057, "c": 25.371}, "sites": [["Ba", "4f", 0.2462, 0.2462, 0], ["Ba", "8j", 0.2605, 0.2605, 0.1815], ["Zr", "8j", 0.2503, 0.2503, 0.4002], ["S", "4e", 0, 0, 0.1089], ["S", "4e", 0, 0, 0.4159], ["S", "4g", 0.2141, 0.7859, 0], ["S", "8h", 0, 0.5, 0.0955], ["S", "8j", 0.2218, 0.2218, 0.302]]}}, "values": {"volume_Å3_per_atom": 26.77, "density_g_per_cm3": 4.23, "formation_energy_eV_per_atom": -2.075, "band_gap_eV": 1.09, "least_direct_gap_eV": 1.2, "magnetic_order": "none"}, "measured": ["Measured at 153 K: a = 7.057 Å and c = 25.371 Å (Hung et al., Acta Crystallographica C, 1997; COD 2006288). The relaxed volume is 1.7% larger. In the measured cell, the relaxed fractional coordinates put every atom within 0.10 Å of its measured place."], "notes_on_the_results": {"notes": ["Relaxed Ba₃Zr₂S₇: space group P4_2/mnm, 48 atoms in the primitive cell, 26.77 Å³ per atom, 4.23 g/cm³", "Neighbours: Ba1 has 12 S at 3.22 to 3.92 Å [BaS₁₂ cuboctahedron]. Ba2 has 9 S (7 at 3.11 to 3.45 and 2 at 3.95 Å). Zr has 6 S at 2.51 to 2.57 Å [ZrS₆ octahedron]. S1 and S3 have 2 Zr at 2.53 to 2.57 Å (160 to 165° apart) and 4 Ba (2 at 3.18 to 3.22 and 2 at 3.77 to 3.92 Å). S2 and S4 have 2 Zr at 2.52 to 2.57 Å (159 to 175° apart) and 4 Ba at 3.30 to 3.50 Å. S5 has 1 Zr at 2.51 Å and 5 Ba (1 at 3.11, 2 at 3.23 and 2 at 3.95 Å).", "Formation energy: −2.075 eV per atom, from bcc Ba (space group Im-3m), hcp Zr (space group P6_3/mmc) and orthorhombic S₈ (space group Fddd).", "Magnetism: no moments survive from a start with parallel spins.", "Band gap (MS2): 1.09 eV, indirect, from M to Γ. The least direct gap is 1.20 eV, at Γ."]}, "run_times": {"this_calculation": ["The learned potential PET-MAD, first guess at the structure, which DFT may not use (48 atoms): 22 s on 4 vCPUs (AMD EPYC).", "VASP, MS2 single point, 2 runs (48 atoms): 11 min (9 k-points, spin-polarised, light settings) and 17 min (18 k-points) on 16 vCPUs (AMD EPYC).", "The learned potential PET-OMat, finite-difference Hessian to precondition DFT's relaxation (48 atoms): 13 s on 4 vCPUs (AMD EPYC).", "VASP, MS2 relaxation (48 atoms, 9 k-points, 3 steps): 24 min on 16 vCPUs (AMD EPYC).", "VASP, MS2 single point with band energies (48 atoms, 16 k-points, bands at 38 k-points): 92 min on 16 vCPUs (AMD EPYC).", "Together these used 38 vCPU-hours."]}}